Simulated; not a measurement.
{"formula": "Sc5Ru6Al", "space_group": "Immm", "property": "orbital make-up of the electronic states", "method": {"name": "r²SCAN, with Löwdin's projections of the states", "program": "our DFT code", "known_error": "In our tests on 61 crystals, our DFT code and VASP agreed within 0.05 eV on a centre and 1 point on a share nine times in ten, but another choice of orbitals often changes a share by 10 to 60% of itself, and typically moves a centre by 0.1 eV, or by 0.3 for an early metal's d and 0.7 for a metal's p."}, "notes": ["Our DFT code projects the states on free atoms' orbitals, made orthogonal by Löwdin's method, and our own script averages over energy, so counts and shares are approximate.", "A shell's centre is the mean energy of the middle 80% of its filled states, over all its element's atoms, and its marks are the means around their 10% and 90% points. Its count includes its share of the bonds, so a formally empty shell has one too.", "Energies are from the Fermi level, and states are counted down to −12 eV, or −17 for Sc 3d and Al 3p. A shell may have gaps between its marks, so its centre is a mean and needn't be a level. Weight in a distant band can pull a mark far out, and the centre too.", "Densities of states are of both spins, and are converged to about 5%, except beside narrow peaks and in dips. Those at the Fermi level are averaged over about 0.1 eV, so beside a steep edge they take in its tail.", "The rest of the states lies in shells that aren't named, such as most elements' outer s, or in no orbital, as between the atoms. Most metals' empty p shells aren't projected on, so their neighbours' counts and shares take in part of that weight.", "The d shell of Sc is wide enough to take in part of the neighbours' states, so its weight in the filled states and at the Fermi level can be too high."], "structure": {"cell": {"a": 4.46, "b": 6.325, "c": 13.412}, "sites": [["Sc", "2a", 0, 0, 0], ["Sc", "4i", 0, 0, 0.3381], ["Sc", "4j", 0.5, 0, 0.1678], ["Ru", "4h", 0, 0.2437, 0.5], ["Ru", "8l", 0, 0.2535, 0.1631], ["Al", "2d", 0.5, 0, 0.5]], "relaxed_in": "r²SCAN", "starting_structure": "a calculated one from the Alexandria database"}, "values": {"filled_shells": {"Sc 3d": {"electrons_per_atom": 1.8, "centre_eV": -1.86, "lower_mark_eV": -3.4, "upper_mark_eV": -0.5}, "Ru 4d": {"electrons_per_atom": 7.6, "centre_eV": -1.69, "lower_mark_eV": -3.2, "upper_mark_eV": -0.4}, "Al 3p": {"electrons_per_atom": 2.1, "centre_eV": -2.94, "lower_mark_eV": -4.3, "upper_mark_eV": -0.7}}, "states_at_the_fermi_level_per_eV_per_atom": 0.78, "mean_states_per_eV_per_atom_in_ranges_from_the_fermi_level": {"−1.5 to 0 eV": 1.49, "−0.3 to 0 eV": 1.1, "0 to 0.3 eV": 0.5, "0 to 1.5 eV": 0.33}, "shares_at_the_fermi_level_percent": {"Ru 4d": 66, "Sc 3d": 16, "Al 3p": 3, "the rest": 15}, "states_at_the_fermi_level_per_eV_per_atom_of_its_element": {"Sc 3d": 0.31, "Ru 4d": 1.03, "Al 3p": 0.28}}, "ground_state": {"method": "r²SCAN", "program": "our DFT code", "energy_above_hull_meV_per_atom": 9, "magnetic_order": "none"}, "notes_on_the_results": {"notes": ["Within 1.5 eV of the Fermi level the density of states, per eV and atom and averaged over about 0.1 eV, is highest (1.76) at −0.95 eV. Within 1.5 eV of the Fermi level it is lowest (0.080) at +1.40 eV."]}, "run_times": {"this_property": ["Our DFT code, r²SCAN single point with density of states (12 atoms, 9×9×9 k-mesh, 16×16×16 k-mesh for the density of states): 64 s on 16 vCPUs (AMD EPYC)."]}}